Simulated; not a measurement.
{"formula": "Ca4AgAu3", "space_group": "Pmm2", "property": "electric field gradients and quadrupole couplings", "method": {"name": "r²SCAN", "program": "dft", "known_error": "These runs use's own PAW data, which differ from the ground state's."}, "notes": ["The gradients are for atoms at rest. Vzz is the tensor's principal value of largest size. A coupling is the size of eQVzz/h, for the isotope's tabulated quadrupole moment Q (Stone, IAEA, INDC(NDS)-0833, 2021). A site's number counts its element's sites in the structure's order.", "Spin–orbit coupling is left out, which can move the gradients at and beside Au. In our tests it moved some heavy elements' by next to nothing, and Bi's in Bi₂Se₃ by over half."], "caution": "Some of these results are doubtful; see the notes after them.", "values": {"sites": {"Ca1": {"Vzz_1e21_V_per_m2": 0.78, "asymmetry": 0.43, "isotope": "43Ca", "quadrupole_coupling_size_MHz": 0.768, "highest_NQR_line_MHz": 0.162}, "Ca2": {"Vzz_1e21_V_per_m2": 0.4, "asymmetry": 0.75, "isotope": "43Ca", "quadrupole_coupling_size_MHz": 0.397, "highest_NQR_line_MHz": 0.08}, "Ca3": {"Vzz_1e21_V_per_m2": 0.23, "asymmetry": 0.38, "isotope": "43Ca", "quadrupole_coupling_size_MHz": 0.223, "highest_NQR_line_MHz": 0.047}, "Ca4": {"Vzz_1e21_V_per_m2": 0.45, "asymmetry": 0.1, "isotope": "43Ca", "quadrupole_coupling_size_MHz": 0.439, "highest_NQR_line_MHz": 0.094}, "Ag": {"Vzz_1e21_V_per_m2": 5.98, "asymmetry": 0.66}, "Au1": {"Vzz_1e21_V_per_m2": 14.0, "asymmetry": 0.49, "Vzz_axis": "along a", "isotope": "197Au", "quadrupole_coupling_size_MHz": 185, "highest_NQR_line_MHz": 96.1}, "Au2": {"Vzz_1e21_V_per_m2": 12.8, "asymmetry": 0.69, "Vzz_axis": "along a", "isotope": "197Au", "quadrupole_coupling_size_MHz": 170, "highest_NQR_line_MHz": 91.4}, "Au3": {"Vzz_1e21_V_per_m2": 13.6, "asymmetry": 0.48, "Vzz_axis": "along a", "isotope": "197Au", "quadrupole_coupling_size_MHz": 180, "highest_NQR_line_MHz": 93.3}}}, "structure": {"cell": {"a": 4, "b": 4.601, "c": 11.099}, "sites": [["Ca", "1a", 0, 0, 0], ["Ca", "1b", 0, 0.5, 0.2752], ["Ca", "1c", 0.5, 0, 0.4911], ["Ca", "1d", 0.5, 0.5, 0.7766], ["Ag", "1a", 0, 0, 0.7111], ["Au", "1b", 0, 0.5, 0.558], ["Au", "1c", 0.5, 0, 0.2158], ["Au", "1d", 0.5, 0.5, 0.055]], "relaxed_in": "r²SCAN", "starting_structure": "a calculated one from the Alexandria database"}, "ground_state": {"method": "r²SCAN", "program": "dft", "energy_above_hull_meV_per_atom": 4, "magnetic_order": "none"}, "notes_on_the_results": {"notes": ["By Löwdin's projections in the DFT code, Au1's d orbitals hold 9.72 electrons, and dxy + dx²−y² − (dxz + dyz)/2 − dz² is −0.01, with z along the axis of Vzz; Au2's d orbitals hold 9.71 electrons, and dxy + dx²−y² − (dxz + dyz)/2 − dz² is −0.01, with z along the axis of Vzz; Au3's d orbitals hold 9.72 electrons, and dxy + dx²−y² − (dxz + dyz)/2 − dz² is −0.01, with z along the axis of Vzz. These counts move charge from anions to cations, so they compare only between sites with like neighbours, and to about 0.03 electron. A positive imbalance makes Vzz more positive, but uneven p orbitals, which aren't counted, often outweigh it.", "The gradient at Au1, Au2 and Au3 is less sure than the known error says. Those of linear gold(I) were 11 to 38% too small, and those of square-planar gold(III) up to 1.9 mm/s off, most of all where the measured one is near zero.", "At Ca1, Ca2, Ca3, Ca4 and Ag, a coarser mesh of k-points may change the gradient by up to a quarter, or by 0.04 × 10²¹ V/m² where it is small."]}, "run_times": {"this_property": ["r²SCAN single point with electric field gradients (8 atoms, 1,950 k-points): 5.6 min on 4 vCPUs (Intel Xeon).", "r²SCAN single point with electric field gradients on a coarser k-mesh as a check (8 atoms, 880 k-points): 41 s on 4 vCPUs (AMD EPYC).", "r²SCAN single point (8 atoms, 432 k-points): 56 s on 4 vCPUs (AMD EPYC).", "Together these used 29 vCPU-minutes."]}}